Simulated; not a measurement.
{"formula": "Ta6CrRu3", "space_group": "P2_1/m", "property": "magnetic ground state among collinear orders", "method": {"name": "r²SCAN", "program": "dft", "known_error": "On metals of V to Ni other than oxides and halides in our tests, it told rightly whether a magnet has a net moment or is an antiferromagnet in 82 of 96, made strong magnets' net moments 14% too large on average, and gave moments to 13 of 22 that have no magnetic order. Its competing phases and elements may have used any of our builds. Put on one zero, their energies agreed within 0.13 meV per atom in nine of ten, but about one magnetic run in fifty ended in another state."}, "notes": ["The values leave out spin–orbit coupling.", "r²SCAN puts the magnetic metals Cr, Fe and Co too low in energy beside many of their compounds, so one that has been made can seem unstable, most of all where that element is among its competing phases."], "values": {"magnetic_order": "none", "kind_of_order_is_decided_in_this_method": true, "net_moment_μB_per_formula_unit": 0.0}, "structure": {"cell": {"a": 7.769, "b": 4.464, "c": 9.501, "beta": 105.58}, "sites": [["Ta", "2e", 0.0481, 0.25, 0.3985], ["Ta", "2e", 0.26, 0.25, 0.9998], ["Ta", "2e", 0.349, 0.25, 0.301], ["Ta", "2e", 0.448, 0.25, 0.6046], ["Ta", "2e", 0.645, 0.25, 0.1925], ["Ta", "2e", 0.8481, 0.25, 0.8042], ["Cr", "2e", 0.5479, 0.25, 0.9005], ["Ru", "2e", 0.1467, 0.25, 0.7011], ["Ru", "2e", 0.7574, 0.25, 0.4968], ["Ru", "2e", 0.9478, 0.25, 0.0991]], "relaxed_in": "r²SCAN", "starting_structure": "a calculated one from the Alexandria database"}, "ground_state": {"method": "r²SCAN", "program": "dft", "energy_above_hull_meV_per_atom": 27}, "notes_on_the_results": {"notes": ["No lower state came from starting with parallel or opposed spins."]}}